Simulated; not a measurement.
{"material": "amorphous Ta₆₉Zr₂₅Hf₆ oxide", "family": "optical oxide films and glasses", "design": {"base": "Ta", "second": "Hf", "second_percent": 6, "third": "Zr", "third_percent": 25, "fourth": null, "fourth_percent": 0}, "nominal_atomic_percent": {"Hf": 1.79, "O": 70.1, "Ta": 20.63, "Zr": 7.47}, "method": "One cell of this glass, which learned potentials quenched from the melt and DFT then relaxed. One cell's values scatter about the glass's. Springs kept the hot anions from pairing. So fast a quench leaves more disorder than a real glass has, and the composition may really crystallise or unmix. VASP then calculated the cells in r²SCAN+rVV10 at one k-point, without spin. A cell counts as relaxed if no force is over 0.15 eV/Å. A learned potential proposes how the ions follow a strain or a field, and directions in which it slides are pinned. That can leave one cell's modulus a fifth too high. The moduli are Voigt's averages, an upper bound. Neighbours are counted within 1.32 times the cation's usual distance to its three nearest anions, and their means are over the cations. The mean bond length averages each kind of bond's median. The formation energy is from the elements' crystals and molecules, whose runs had their own cutoff and k-meshes, with no correction. The electrons' responses are plain r²SCAN's. The spectrum is of independent electrons on a finer mesh, with the empty bands raised by HSE06's shift. Tauc's line is fitted where α is 30,000 to 200,000 per cm, and no gap is given where it ends well below the cells' lowest transitions. The index is at 633 nm, from ε∞ in a finite field, with that spectrum's dispersion.", "check_against_measurements": {"summary": "Against measurements on dense films and bulk glasses of oxides and oxynitrides, this method's mean error, and its root-mean-square error in a change, were: density 1% low and 5% (45 cases); Young's modulus 18% low and 21% (29 cases); index 1% high and 3% (34 cases); dielectric constant κ 3% low and 37% (76 cases); Tauc gap 13% low and 23% (31 cases, and 1 with no value). Over amorphous materials of all sorts, they were 1% high and 2% for 50 bond lengths, and 1% high and 13% for 53 coordination numbers. No formation energy or thermal conductivity was compared.", "properties": {"density": {"bar": "met", "least_change_taken_as_resolved": "12%"}, "Young's modulus": {"bar": "missed, with an error in a change of 21% (23% among films), against a bar of 11% and 64% for predicting no change", "least_change_taken_as_resolved": "26%"}, "refractive index": {"bar": "missed, with an error in a change of 4.1% among films, against a bar of 3.5% and 19% for predicting no change", "least_change_taken_as_resolved": "7%"}, "dielectric constant κ": {"bar": "missed, with an error in a change of 37% (45% among films), against a bar of 15% and 90% for predicting no change", "least_change_taken_as_resolved": "57%"}, "Tauc gap": {"bar": "missed, with an error in a change of 23%, against a bar of 9% and 39% for predicting no change", "least_change_taken_as_resolved": "26%"}, "mean bond length": {"bar": "missed, with an error in a change of 2.7% among films, against a bar of 2% and 22% for predicting no change", "least_change_taken_as_resolved": "4%"}, "mean coordination number": {"bar": "missed, with an error in a change of 13% (15% among films), against a bar of 10% and 69% for predicting no change", "least_change_taken_as_resolved": "17%"}}}, "atoms_in_the_cell": {"Hf": 2, "O": 68, "Ta": 20, "Zr": 7}, "density_g_per_cm3": 7.089, "youngs_modulus_gpa": 90.383, "mean_coordination": 5.793, "mean_bond_length_angstrom": 2.018, "formation_energy_ev_per_atom": -3.187, "bulk_modulus_gpa": 67.478, "shear_modulus_gpa": 35.396, "failures": [], "structure_from_the_learned_potential": {"cubic_cell_side_angstrom": 11.048, "positions_angstrom": {"Hf": [[10.256, 7.7, 3.044], [5.007, 6.871, 2.933]], "O": [[5.152, 0.948, 7.836], [4.945, 10.083, 0.924], [5.649, 7.443, 10.145], [2.478, 1.044, 6.663], [8.323, 4.672, 0.735], [6.34, 3.569, 5.693], [1.216, 8.364, 2.482], [9.963, 7.009, 6.414], [8.908, 1.41, 3.849], [1.474, 9.771, 7.776], [10.365, 7.381, 1.077], [10.529, 9.811, 10.681], [3.694, 1.424, 2.462], [2.731, 4.128, 2.614], [3.005, 10.128, 3.191], [8.14, 7.645, 10.605], [10.486, 6.203, 9.721], [4.297, 10.831, 5.27], [3.276, 7.277, 3.845], [3.071, 5.355, 6.115], [4.789, 3.941, 7.498], [1.561, 1.427, 10.923], [2.38, 8.074, 6.144], [3.842, 7.528, 1.327], [10.434, 9.856, 6.352], [3.819, 8.515, 8.234], [7.391, 2.621, 8.34], [5.651, 9.521, 6.893], [7.888, 9.447, 5.526], [10.572, 1.64, 6.177], [3.111, 5.957, 9.142], [1.283, 1.775, 4.012], [10.674, 3.422, 2.356], [3.808, 2.577, 4.762], [0.482, 5.905, 3.011], [1.782, 5.99, 0.532], [6.628, 5.046, 9.467], [6.489, 7.569, 1.585], [5.692, 1.164, 10.65], [8.02, 5.154, 6.873], [1.34, 8.01, 10.148], [1.312, 3.928, 8.811], [1.194, 6.662, 7.839], [0.369, 4.036, 0.107], [9.803, 2.516, 10.046], [10.215, 8.525, 8.396], [7.756, 10.169, 0.61], [4.924, 5.074, 4.001], [6.144, 9.764, 9.466], [10.861, 4.447, 5.39], [8.683, 1.757, 1.283], [8.614, 3.726, 4.618], [9.548, 9.518, 2.899], [4.121, 2.905, 0.523], [6.699, 10.748, 3.251], [1.535, 10.468, 5.058], [0.445, 0.884, 8.589], [7.625, 7.912, 7.846], [5.67, 8.345, 4.167], [3.215, 0.046, 9.441], [8.927, 6.474, 3.947], [8.301, 10.806, 8.179], [6.764, 0.889, 5.527], [6.143, 2.64, 2.97], [5.208, 6.57, 7.296], [0.383, 8.081, 4.754], [5.415, 5.102, 1.501], [2.378, 9.921, 0.489]], "Ta": [[0.43, 8.12, 6.782], [4.413, 4.1, 5.582], [8.723, 9.344, 7.218], [9.503, 3.273, 0.754], [0.605, 2.415, 9.705], [1.234, 5.685, 9.646], [9.283, 5.448, 5.481], [6.65, 4.192, 7.805], [5.804, 8.129, 8.309], [4.517, 3.439, 2.195], [0.743, 0.316, 6.626], [6.128, 10.004, 4.939], [7.229, 2.308, 4.475], [2.186, 8.72, 4.184], [2.925, 0.81, 4.15], [2.175, 8.097, 0.873], [1.129, 4.7, 1.888], [6.304, 9.07, 0.28], [3.265, 6.745, 7.431], [9.952, 7.988, 10.395]], "Zr": [[3.899, 0.723, 0.292], [3.831, 10.638, 7.472], [6.79, 5.962, 0.166], [8.415, 10.978, 2.337], [6.651, 0.815, 8.995], [1.264, 10.253, 9.804], [10.523, 2.652, 4.45]]}}, "structure_relaxed_by_dft": {"cubic_cell_side_angstrom": 11.013, "positions_angstrom": {"Hf": [[10.223, 7.671, 3.043], [5.006, 6.824, 2.931]], "O": [[5.129, 0.913, 7.778], [4.912, 10.079, 0.943], [5.616, 7.414, 10.149], [2.473, 1.039, 6.559], [8.319, 4.695, 0.744], [6.325, 3.546, 5.709], [1.21, 8.339, 2.46], [9.846, 7.114, 6.419], [8.917, 1.441, 3.846], [1.493, 9.742, 7.686], [10.303, 7.338, 1.082], [10.495, 9.793, 10.706], [3.667, 1.416, 2.445], [2.74, 4.15, 2.648], [3.015, 10.07, 3.153], [8.089, 7.657, 10.58], [10.43, 6.201, 9.671], [4.291, 10.784, 5.235], [3.25, 7.18, 3.791], [3.042, 5.314, 6.083], [4.738, 3.859, 7.496], [1.543, 1.441, 10.86], [2.435, 8.062, 6.108], [3.862, 7.518, 1.297], [10.404, 9.85, 6.301], [3.793, 8.447, 8.239], [7.377, 2.606, 8.315], [5.615, 9.442, 6.864], [7.868, 9.351, 5.492], [10.516, 1.7, 6.168], [3.082, 5.908, 9.128], [1.26, 1.768, 4.014], [10.663, 3.425, 2.335], [3.819, 2.55, 4.682], [0.484, 5.897, 3.021], [1.765, 6.002, 0.537], [6.565, 5.006, 9.473], [6.481, 7.55, 1.609], [5.646, 1.163, 10.566], [7.985, 5.16, 6.909], [1.338, 7.989, 10.099], [1.253, 3.931, 8.704], [1.187, 6.639, 7.788], [0.413, 4.041, 0.073], [9.766, 2.533, 9.981], [10.254, 8.562, 8.395], [7.735, 10.159, 0.618], [4.958, 5.057, 4.04], [6.108, 9.717, 9.449], [10.83, 4.516, 5.432], [8.667, 1.778, 1.279], [8.588, 3.753, 4.636], [9.575, 9.512, 2.915], [4.11, 2.91, 0.535], [6.72, 10.735, 3.255], [1.513, 10.413, 4.994], [0.431, 0.85, 8.514], [7.607, 7.854, 7.874], [5.633, 8.326, 4.144], [3.172, 0.036, 9.372], [8.874, 6.474, 3.953], [8.264, 10.702, 8.136], [6.784, 0.869, 5.554], [6.15, 2.619, 2.968], [5.202, 6.49, 7.303], [0.408, 8.018, 4.75], [5.393, 5.084, 1.537], [2.357, 9.917, 0.47]], "Ta": [[0.469, 8.12, 6.752], [4.392, 4.06, 5.579], [8.717, 9.239, 7.175], [9.492, 3.288, 0.733], [0.59, 2.406, 9.613], [1.203, 5.648, 9.626], [9.231, 5.484, 5.514], [6.599, 4.173, 7.802], [5.784, 8.08, 8.315], [4.496, 3.382, 2.233], [0.709, 0.337, 6.549], [6.126, 9.971, 4.927], [7.229, 2.296, 4.485], [2.211, 8.659, 4.151], [2.902, 0.781, 4.144], [2.191, 8.087, 0.856], [1.148, 4.704, 1.886], [6.275, 9.053, 0.306], [3.254, 6.693, 7.413], [9.903, 7.981, 10.375]], "Zr": [[3.861, 0.728, 0.27], [3.804, 10.568, 7.421], [6.744, 5.931, 0.199], [8.438, 10.965, 2.325], [6.642, 0.794, 8.934], [1.237, 10.201, 9.742], [10.499, 2.725, 4.452]]}}, "run_times": ["melt and quench on the learned potential PET-MAD-S 1.6 (with VASP's single points, to correct its pressure), 6 runs (97 atoms): 4,691 to 10,591 s each on 4 vCPUs (AMD EPYC, Intel Xeon).", "r²SCAN+rVV10 relaxation in VASP, 6 runs (97 atoms): 458 to 2,404 s each on 16 vCPUs (AMD EPYC, Intel Xeon).", "r²SCAN response to a field in VASP, 4 runs (97 atoms): 1,718 to 2,591 s each on 16 vCPUs (AMD EPYC, Intel Xeon).", "r²SCAN+rVV10 force constants in VASP, 4 runs (97 atoms): 584 to 822 s each on 16 vCPUs (AMD EPYC, Intel Xeon).", "r²SCAN+rVV10 elastic constants in VASP, 6 runs (97 atoms): 789 to 1,713 s each on 16 vCPUs (AMD EPYC, Intel Xeon).", "HSE06 levels in VASP, 4 runs (97 atoms): 255 to 357 s each on 16 vCPUs (AMD EPYC, Intel Xeon).", "r²SCAN optical spectrum in VASP, 4 runs (97 atoms): 573 to 1,403 s each on 16 vCPUs (AMD EPYC, Intel Xeon)."]}